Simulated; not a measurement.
{"formula": "Li2CaPbF8", "space_group": "I-4", "property": "effective masses", "method": {"name": "r²SCAN without spin–orbit coupling or phonons, as the bare bands' conductivity masses, averaged over each edge's carriers at 300 K", "program": "The DFT code and BoltzTraP2 26.3.1", "known_error": "We have no test on bands as narrow as its holes', whose masses depend strongly on the functional, and whose real carriers often hop as small polarons, while in our tests the electrons' masses of 12 semiconductors were 8% off HSE06's."}, "notes": ["A carrier's mass is the harmonic mean over directions.", "The distance to the next band is the least at one k-point, among the states within 0.1 eV of the edge.", "Spin–orbit coupling on its heavy atoms can change the masses markedly.", "Coordinates of k are in the reciprocal axes of the conventional cell.", "The remaining notes are on the crystal's structure and ground state.", "The gap of a halide in r²SCAN is typically 25 to 35% too narrow, by our tests."], "structure": {"cell": {"a": 5.14, "c": 10.65}, "sites": [["Li", "2a", 0, 0, 0], ["Li", "2c", 0, 0.5, 0.25], ["Ca", "2b", 0, 0, 0.5], ["Pb", "2d", 0, 0.5, 0.75], ["F", "8g", 0.1529, 0.2817, 0.9124], ["F", "8g", 0.1785, 0.7807, 0.3246]], "relaxed_in": "r²SCAN", "starting_structure": "a calculated one from the Alexandria database"}, "values": {"electron_mass_mₑ": 1.3, "electron_masses_by_direction_mₑ": {"in the ab plane": 1.3, "along c": 1.1}, "electron_density_of_states_mass_mₑ": 1.2, "effective_density_of_conduction_states_at_300_K_per_cm3": 3.2e+19, "conduction_bottom_at": "Γ", "distance_to_the_next_conduction_band_eV": "over 5", "hole_mass_mₑ": 8.6, "hole_masses_by_direction_mₑ": {"in the ab plane": 22, "along c": 3.9}, "hole_density_of_states_mass_mₑ": 19, "effective_density_of_valence_states_at_300_K_per_cm3": 2e+21, "valence_top_at": "near k = (0.17, 0.06, 1)", "distance_to_the_next_valence_band_eV": 0.0}, "ground_state": {"method": "r²SCAN", "program": "dft", "energy_above_hull_meV_per_atom": 5, "magnetic_order": "none"}, "notes_on_the_results": {"notes": ["Electrons, whose edge lies at Γ: 1.34 mₑ in the ab plane and 1.11 along c, with a harmonic mean of 1.25. Their density-of-states mass, with all bands and valleys, is 1.18 mₑ. At the edge's own wavevector, the next band lies 6.43 eV higher. Among the states within 0.1 eV of the edge, that vertical distance falls to about 6.24 eV."]}, "run_times": {"this_property": ["r²SCAN single point with band energies, 3 runs (12 atoms, 75 k-points): from 6 s (bands at 1 k-point) to 26 s (bands at 67 k-points) on 4 vCPUs (Intel Xeon), summing to 44 s.", "r²SCAN single point with band energies, 3 runs (12 atoms, 75 k-points): from 17 s (bands at 302 k-points) to 21 s (bands at 320 k-points) on 16 vCPUs (Intel Xeon), summing to 55 s.", "BoltzTraP2, band interpolation and Boltzmann transport (12 atoms, 7 bands, 383 irreducible k-points): 10 s on 4 vCPUs (Intel Xeon).", "Together these used 18 vCPU-minutes."]}}